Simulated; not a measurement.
{"formula": "InGaS3", "space_group": "Cmc2_1", "property": "point defect", "of": {"defect": "In on Ga's site"}, "method": {"name": "HSE06 supercell at one k-point, with the atoms held where r²SCAN+rVV10 left them after a search in PBEsol, and corrected for its size", "program": "VASP 6.6.1, with our DFT code for the band gap and the permittivities, and pydefect 0.10.1 for the correction", "known_error": "This sort of defect wasn't checked systematically, but donors' levels deeper than 0.1 eV were 0.3 eV from measured ones on average, and anion vacancies' 0.5 eV; it binds localised holes less deeply than our study in r²SCAN, by up to 2 eV in the widest gaps."}, "notes": ["Charges from +4 to −2 were calculated, in a supercell of 50 atoms whose images lie 9.7 Å apart. There, at one mean-value k-point, away from Γ, VASP relaxed 23 defect structures with PBEsol, and then, with r²SCAN+rVV10, the best at each charge that the defect held. A relaxation stops, often at its first step in the second functional, once it is predicted to gain under 4 meV more in the first or 8 meV in the second, and that gain is counted. One that runs out of steps may have up to 50 meV left. The size correction (after Kumagai and Oba) uses a static permittivity of 6.7 to 12.6 by axis.", "An electron that might trap itself beside it wasn't sought. This In has no valence electron left to give once the defect's charge is 0, so at +2 the further holes are on the host's atoms. Only the nearest neighbours are listed, so longer bonds may be left out.", "The remaining notes are on the crystal's structure and ground state.", "The gap in r²SCAN+rVV10 is typically 20 to 30% too narrow, by our tests."], "caution": "Some of these results are doubtful; see the notes after them.", "structure": {"cell": {"a": 3.763, "b": 19.235, "c": 6.157}, "sites": [["In", "4a", 0, 0.1667, 0], ["Ga", "4a", 0, 0.3856, 0.0555], ["S", "4a", 0, 0.0646, 0.7064], ["S", "4a", 0, 0.2797, 0.2402], ["S", "4a", 0, 0.3969, 0.6948]], "relaxed_in": "r²SCAN+rVV10", "starting_structure": "a calculated one from the Materials Project"}, "values": {"host_band_gap_eV": 2.77, "stable_charges": [2, 0], "transition_levels": [{"charges": "+2/0", "above_valence_band_eV": 0.17, "below_conduction_band_eV": 2.61}]}, "ground_state": {"method": "r²SCAN+rVV10", "program": "our DFT code", "energy_above_hull_meV_per_atom": 0, "magnetic_order": "none"}, "notes_on_the_results": {"notes": ["VASP then ran HSE06 on four of the defect's structures and on the perfect cell, with the atoms held. Those are the states that were stable in r²SCAN or might become so, and the hybrid hasn't tested any other charge. The valence-band top is the perfect cell's highest level, moved by r²SCAN's step from its k-point to the true top, and the gap of 2.8 eV is HSE06's by our DFT code.", "As the Fermi level rises through the gap, the defect's charge goes from +2 to 0. (+2/0) lies 0.17 eV above the valence-band top and 2.61 eV below the conduction-band bottom. It takes more than one electron at once (negative U), and there the charge +1 lies 0.24 eV higher. No negative state was found to be stable in the gap (though the crossing (0/−1) lies only 0.50 eV inside the conduction band).", "Counting from the valence-band top, the study from r²SCAN+rVV10's energies, in the same gap, has (+1/0) at 0.10 eV. That study's energy at a charge of +1 isn't plain r²SCAN's, whose self-interaction tends to spread a carrier. The trapped hole's energy is taken from its orbital, as calculated in the same structure without that carrier.", "At a charge of 0, it has 4 S at 2.40 to 2.53 Å, where Ga had 4 S at 2.23 to 2.33 Å. At a charge of +2, it has 4 S at 2.45 to 2.65 Å, where Ga had 4 S at 2.23 to 2.33 Å (of which 1 S is now 3.23 Å away), and lies 1.3 Å off the site, and one S atom has moved 1.0 Å off its site, and two S have formed a bond of 2.08 Å.", "That near the valence-band top, and at so high a charge, (+2/0) may not lie in the gap at all, given the error of the correction for the cell's size.", "HSE06 often makes so wide a gap too narrow, by a few tenths of an eV or, in the widest, by over 2 eV, so levels may lie further from one edge or both than is given, and one just inside the true gap may be missed."]}, "run_times": {"this_property": ["Our DFT code, r²SCAN single point, 2 runs (10 atoms): 9 s (40 k-points) and 22 s (200 k-points) on 4 vCPUs (AMD EPYC).", "Our DFT code, r²SCAN single point with band energies, 3 runs (10 atoms): from 12 s (40 k-points, bands at 14 k-points) to 25 s (40 k-points, bands at 63 k-points) on 4 vCPUs (AMD EPYC), summing to 50 s.", "Our DFT code, HSE06 single point with band energies (10 atoms, 48 k-points, bands at 4 k-points): 66 s on 16 vCPUs (AMD EPYC).", "Our DFT code, r²SCAN DFPT Γ-point phonons, permittivity and Born charges with their ground state (10 atoms, 60 k-points, further k-points of its own for the field's response): 38 s on 16 vCPUs (AMD EPYC).", "pydefect, finite-size charge corrections, 34 runs: 2 to 5 s each on 4 vCPUs, summing to 86 s.", "Its runs, timed or not, include those on the perfect crystal, and the semilocal search for the defect's structures."]}}